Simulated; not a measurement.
{"formula": "ZrIrAs", "space_group": "F-43m", "property": "second-order optical susceptibility", "method": {"name": "r²SCAN perturbation theory to third order, for the electrons at low frequency with the ions held", "program": "The DFT code, with our own scripts for the figures over directions", "known_error": "The error of these figures isn't known, since our tests against measurement counted no such run."}, "notes": ["The response has local fields but no excitons, and keeps r²SCAN's own gap, which is about 0.7 eV on its k-mesh, though a mesh can miss the band edges.", "A direction in square brackets is a lattice vector's.", "The values leave out spin–orbit coupling.", "The remaining notes are on the crystal's structure and ground state.", "With spin–orbit coupling a gap in r²SCAN is usually too narrow, so it needn't be nearer the real one than the gap without."], "caution": "Some of these results are doubtful; see the notes after them.", "structure": {"cell": {"a": 6.123}, "sites": [["Zr", "4a", 0, 0, 0], ["Ir", "4c", 0.25, 0.25, 0.25], ["As", "4b", 0.5, 0.5, 0.5]], "relaxed_in": "r²SCAN", "starting_structure": "a calculated one from the Materials Project"}, "values": {"powder_d_pm_per_V": null, "largest_d_with_pump_and_harmonic_polarised_alike_pm_per_V": null}, "ground_state": {"method": "r²SCAN", "program": "dft", "energy_above_hull_meV_per_atom": 0, "magnetic_order": "none"}, "notes_on_the_results": {"notes": ["This run failed a check, so its figures are only in these notes, as calculated, and aren't given as values. In r²SCAN the least direct gap is only 0.66 eV, under our limit of 0.7 eV, below which a response of third order depends strongly on the gap, and may not be converged.", "d = χ⁽²⁾/2 in pm/V, with x, y and z along a, b and c: d₁₄ = −466, and symmetry gives the rest.", "Kurtz and Perry's root mean square over orientations, as for a powder, is 394 pm/V. With the pump and its harmonic polarised alike, d reaches 539 pm/V, along [111].", "The electrons' refractive index at low frequency is 4.082. Miller's ratio, the powder's d over the cube of the mean susceptibility of 15.7, is 0.103 pm/V. The run bounds its own numerical error at 0.27 pm/V in an entry of d.", "The remaining notes are on the crystal's structure and ground state.", "At its size, the gap in r²SCAN is typically 20 to 40% too narrow, by our tests, and can be under half the real one."]}, "run_times": {"this_property": ["r²SCAN DFPT Raman tensors and χ⁽²⁾ with their ground state (3 atoms, 6×6×6 k-mesh, 10×10×10 k-mesh for the density and further k-points of its own for the field's response): 30 s on 16 vCPUs (AMD EPYC)."]}}